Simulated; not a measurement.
{"formula": "SrSnO3", "space_group": "Pm-3m", "property": "lattice thermal conductivity", "of": {"temperature_K": 300}, "method": {"name": "harmonic phonons by finite displacements in r²SCAN", "program": "Our DFT code for the forces and phonopy 4.13 for the interpolation, with our own scripts for the force constants and sums", "known_error": "In our tests of r²SCAN, 11 of 136 crystals with a measured structure had an imaginary mode, and in 7 crystals whose lowest mode was at 20i to 73i cm⁻¹, VASP's lay within 9 cm⁻¹ of it."}, "notes": ["The values leave out spin–orbit coupling.", "The remaining notes are on the crystal's structure and ground state.", "The gap of an oxide of Zn, Cd, In or tetravalent Sn in r²SCAN is often half the real one."], "caution": "Some of these results are doubtful; see the notes after them.", "values": {"conductivity_W_per_m_K": null}, "structure": {"cell": {"a": 4.06}, "sites": [["Sr", "1a", 0, 0, 0], ["Sn", "1b", 0.5, 0.5, 0.5], ["O", "3c", 0, 0.5, 0.5]], "relaxed_in": "r²SCAN", "starting_structure": "a calculated one from the Materials Project"}, "ground_state": {"method": "r²SCAN", "program": "our DFT code", "energy_above_hull_meV_per_atom": 35, "magnetic_order": "none"}, "notes_on_the_results": {"notes": ["No conductivity was calculated, since the Boltzmann equation needs every phonon to be real.", "There are imaginary modes at 5 of the 10 wavevectors that were calculated. The lowest calculated mode is 169i cm⁻¹ at R. It has 100% of its kinetic energy on O. O moves furthest. So the crystal would distort at 0 K, unless zero-point motion prevents it. Heat can make such a structure stable, which harmonic phonons can't show.", "The remaining notes are on the crystal's structure and ground state.", "The crystal lies 35 meV per atom above another structure of this formula, a measured one (COD 9014162) in space group Pnma."]}, "run_times": {"this_property": ["Our DFT code, r²SCAN single point, 5 runs (5 atoms, 8×8×8 k-mesh): 5 to 14 s each on 4 vCPUs (AMD EPYC), summing to 56 s.", "Our DFT code, r²SCAN single point, 20 runs: from 9 s (10 atoms, 256 k-points) to 23 s (20 atoms, 128 k-points) on 16 vCPUs (AMD EPYC), summing to 5.2 min.", "Our DFT code, r²SCAN DFPT permittivity and Born charges with their ground state (5 atoms, 128 k-points, further k-points of its own for the field's response): 9 s on 4 vCPUs (AMD EPYC).", "phonopy, phonon spectrum and thermal properties from given force constants (5 atoms): 2 s on 4 vCPUs (AMD EPYC).", "phonopy, phonon density of states from given force constants (5 atoms): 3 s on 4 vCPUs (AMD EPYC).", "Together these used 89 vCPU-minutes."]}}